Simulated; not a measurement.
{"step": "O–H → H on another O, sought towards the channel's middle, in a cell of charge +1", "site": "one of the stack's own O atoms", "place": "5.7 Å into the amorphous SiO₂ from interface 1, β-Ga₂O₃(-201) under amorphous SiO₂", "stack": "amorphous SiO₂ on β-Ga₂O₃(-201)", "series": ["a proton's hop in amorphous SiO₂, towards the channel's middle, in a stack of amorphous SiO₂ on β-Ga₂O₃(-201), by its depth at interface 1, β-Ga₂O₃(-201) under amorphous SiO₂"], "model": "The clean cell has 249 atoms and is 10.6 × 10.6 Å in the plane. It repeats 14 Å of β-Ga₂O₃ and 13 Å of amorphous SiO₂, with no vacuum. The periodic stack has 14 Å of β-Ga₂O₃(-201), at its own lattice, and 13 Å of amorphous SiO₂, with two abrupt interfaces and no hydrogen. The glass was melted and quenched between the crystal's faces, with springs to keep the crystal whole, on the learned potential NEP89, and then annealed on the learned potential PET-MAD, while a restraint kept the layers from polarising along the normal. This one was chosen from 8 that r²SCAN relaxed, by their energies, gaps, built-in fields and odd coordinations. r²SCAN aged it by keeping whichever of 210 local disturbances lowered it, and relaxed its atoms and its period. In r²SCAN its highest filled orbital is a tail state, mostly on one O atom. It is one model of many possible local structures. In HSE06 the clean stack has filled states on O up to 0.4 eV over the crystal's valence edge, which can take a hole from a defect.", "method": "Plane-wave PAW DFT in our DFT code, with waves that fade out about a cutoff of 510 eV and end at 561, the one k-point (¼, ¼, ¼) and 0.01 eV of Gaussian smearing. A model of springs sketched routes for this step, with its possible partners and the sides from which they meet. A learned potential followed those, and proposed 3 routes. The meta-GGA r²SCAN took a single point at each one's top, and relaxed the ends of the lowest 2, with all atoms free in a fixed lattice. It ran a climbing-image nudged elastic band of five inner images on 1 of them. The screened hybrid HSE06 then relaxed that route's ends and band again. The values in the double range-separated hybrid HISS are single points on HSE06's structures. A charge's periodic images are removed by this study's own solution of Komsa and Pasquarello's model for layered dielectrics. A band edge is the bulk's in the same functional, lined up by the potential in its layer. Every functional's start, top and end were solved with a search for lower electronic states. This is one step at one site of one model, and another mechanism can be lower. The energies have no vibrations, tunnelling or temperature.", "known_errors": "Against 10 measured activation energies of H₂'s reaction with dangling bonds and of the H's loss, with zero-point terms, HSE06 was 0.35 eV off on average (16% of their size). That missed our marks, but beat predicting no change between like cases. The others' mean misses were: HISS 0.36 eV (17%), r²SCAN 0.39 eV (18%). At the Si and Ge of a channel, its barriers counted from H₂ in the gas were on average 0.33 eV too low (21%), and its energies to free an H atom 0.48 eV too high (18%). Some of the measured barriers count from H₂ dissolved in the oxide, which could move that first error by 0.1 eV (6%) either way. Those are all in Si, SiGe, SiC or SiO₂, and no other material's, passivant's or step's energy was checked. In 162 cases drawn at random, a wider search from another seed found a top over 0.1 eV lower in r²SCAN for 11, by up to 1.05 eV (65% of its barrier). In 124 cases, VASP's r²SCAN barrier on the same structures differed by 0.01 eV on average (0.9%).", "conventions": "The reaction energy is the end's less the start's. Each is this route's own local minimum, with the reactants or the products side by side, and their lowest form can lie well under it. Atoms keep their numbers in the clean stack, but for added ones and the site's own H, which follow those, and z runs across the layers. Each near atom is given in one periodic image, so a bond may cross the cell's edge. An IAO charge is an atom's charge in our DFT code's intrinsic atomic orbitals. This thin cell's gap is wider than the bulk's, so it can hold a carrier on atoms that it would leave in a thick layer.", "bonds_in_HSE06": {"broken": ["O195–H250"], "formed": ["O192–H250"]}, "barrier_eV": {"HSE06": 1.16, "HISS": 1.29, "r²SCAN": 1.18}, "reverse_barrier_eV": {"HSE06": 0.96, "HISS": 1.11, "r²SCAN": 0.98}, "reaction_energy_eV": {"HSE06": 0.19, "HISS": 0.18, "r²SCAN": 0.2}, "agreement_of_the_functionals": {"spread_of_the_barrier": "0.13 eV, or 11% of HSE06's barrier", "all_give_the_reaction_energy_one_sign": true}, "paths": {"HSE06": {"distance_along_it_angstrom": [0.0, 0.88, 1.75, 2.67, 3.31, 3.92, 4.65], "uncorrected_energy_eV": [0.0, 0.12, 0.48, 1.17, 0.47, 0.3, 0.21], "lengths_angstrom": {"O192–H250": [2.94, 2.53, 2.02, 1.22, 0.97, 0.97, 0.98], "O195–H250": [0.98, 0.98, 0.98, 1.22, 2.0, 2.3, 2.48]}}, "r²SCAN": {"distance_along_it_angstrom": [0.0, 0.8, 1.78, 2.57, 3.24, 3.8, 4.44], "uncorrected_energy_eV": [0.0, 0.1, 0.49, 1.19, 0.44, 0.29, 0.23], "lengths_angstrom": {"O192–H250": [2.94, 2.58, 1.98, 1.22, 0.97, 0.97, 0.98], "O195–H250": [0.98, 0.99, 0.99, 1.26, 2.08, 2.36, 2.51]}}}, "hydrogen's_vibrations_in_r²SCAN": {"moving_atoms_with_all_others_held": ["H250"], "harmonic_modes_per_cm": {"start": [516, 1112, 3331], "top": ["1211i", 944, 1951], "end": [558, 1150, 3353]}, "zero_point_energy_to_add_eV": {"barrier": {"H": -0.128, "D": -0.091}, "reverse_barrier": {"H": -0.134, "D": -0.095}, "reaction_energy": {"H": 0.006, "D": 0.004}}}, "rates": {"about": "Estimates as (kT/h) exp(−barrier/kT), with any zero-point term above, and with no entropy or tunnelling. They are for atoms that already lie as at that end, so the supply of a reactant isn't in them. A barrier under 0.15 eV has none, nor has a path with no top between its ends, or an end that is held or that lies over a dip. The isotope ratio is from the harmonic partition functions of the modes above. An error of 0.1 eV is a factor of 18 at 125 °C, and of 6 at 400 °C.", "forward at 125 °C": {"log10_per_second": {"HSE06": -0.1, "HISS": -1.8, "r²SCAN": -0.4}, "spread_in_decades": 1.7, "rate_over_that_with_D_for_every_moving_H": 3.4}, "forward at 400 °C": {"log10_per_second": {"HSE06": 5.4, "HISS": 4.4, "r²SCAN": 5.3}, "spread_in_decades": 1.0, "rate_over_that_with_D_for_every_moving_H": 2.2}, "reverse at 125 °C": {"log10_per_second": {"HSE06": 2.5, "HISS": 0.6, "r²SCAN": 2.2}, "spread_in_decades": 1.9, "rate_over_that_with_D_for_every_moving_H": 3.5}, "reverse at 400 °C": {"log10_per_second": {"HSE06": 7.0, "HISS": 5.8, "r²SCAN": 6.8}, "spread_in_decades": 1.2, "rate_over_that_with_D_for_every_moving_H": 2.3}}, "electrons_in_HSE06": {"gap of β-Ga₂O₃, eV": 4.19, "start": {"iao_charges": {"H250": 0.45, "O192": -0.92, "O195": -0.75}}, "top": {"iao_charges": {"H250": 0.42, "O192": -0.86, "O195": -0.84}}, "end": {"iao_charges": {"H250": 0.43, "O192": -0.74, "O195": -0.91}}}, "ends_in_HSE06": {"start": [{"atom": "H250", "bonds_angstrom": {"O195": 0.981}}, {"atom": "O192", "bonds_angstrom": {"Si162": 1.576, "Si181": 1.631}, "bond_angles_degrees": [127.2]}, {"atom": "O195", "bonds_angstrom": {"H250": 0.981, "Si162": 1.746, "Si155": 1.758}, "bond_angles_degrees": [112.0, 116.2, 128.9]}], "end": [{"atom": "H250", "bonds_angstrom": {"O192": 0.979}}, {"atom": "O192", "bonds_angstrom": {"H250": 0.979, "Si162": 1.717, "Si181": 1.736}, "bond_angles_degrees": [109.9, 115.7, 126.9]}, {"atom": "O195", "bonds_angstrom": {"Si162": 1.594, "Si155": 1.63}, "bond_angles_degrees": [136.4]}]}, "near_atoms_in_HSE06_angstrom": {"start": {"H250": [-0.02, -0.01, 1.94], "O192": [-0.84, -0.29, -0.87], "O195": [0.02, 0.72, 1.3], "Si162": [-1.35, 0.73, 0.21], "Si155": [1.6, 1.47, 1.08], "O197": [2.16, 0.92, -0.3], "Si181": [-1.6, -0.74, -2.24], "O221": [0.58, -2.48, 1.19], "O187": [-1.44, 2.19, -0.39], "O209": [-2.69, 0.3, 0.98], "O231": [-1.41, -1.36, 2.37], "O245": [-0.43, -1.62, -2.95], "O207": [2.04, -0.87, -2.33], "Si170": [-0.97, -2.74, 1.62], "Si156": [3.02, -0.02, -1.36], "O225": [1.13, -3.05, -1.19], "Si180": [1.07, -2.17, -2.53], "O201": [2.27, 1.07, 2.45], "O234": [1.31, 3.03, 1.08], "O248": [-1.72, 2.99, 2.03], "O205": [-2.85, -1.63, -1.72], "O227": [-2.02, 0.57, -3.06], "Si154": [-2.72, -0.4, 2.47], "O226": [-2.29, 0.78, 3.47]}, "top, those over 0.1 Å from the start": {"H250": [0.0, 0.0, 0.0], "O192": [-0.96, -0.16, -0.73], "O195": [0.07, 0.75, 0.96], "Si162": [-1.53, 0.99, 0.39], "O197": [2.29, 0.98, -0.28], "O187": [-1.79, 2.25, -0.57], "O209": [-2.81, 0.29, 1.05], "O231": [-1.53, -1.46, 2.4], "O245": [-0.35, -1.5, -2.82], "O207": [2.14, -0.84, -2.27], "Si156": [3.13, 0.02, -1.31], "O248": [-1.69, 2.58, 1.81], "Si154": [-2.79, -0.48, 2.51], "O226": [-2.39, 0.7, 3.55]}, "end, those over 0.1 Å from the start": {"H250": [0.24, 0.09, -1.07], "O192": [-0.7, -0.12, -0.91], "O195": [0.01, 0.87, 1.27], "Si162": [-1.31, 0.85, 0.37], "O197": [2.05, 0.87, -0.31], "O187": [-1.65, 2.19, -0.43], "O209": [-2.61, 0.15, 0.94], "O231": [-1.53, -1.53, 2.5], "O234": [1.47, 3.06, 1.12], "O205": [-2.77, -1.52, -1.59]}}, "run_times": ["r²SCAN relaxation in our DFT code (249 atoms): 51 s on 16 vCPUs (AMD EPYC).", "r²SCAN single point with a search for lower states in our DFT code, 4 runs (249 to 250 atoms): 101 to 283 s each on 16 vCPUs (AMD EPYC).", "sketches of the reaction's routes from a model of springs: 5 s on 2 vCPUs (AMD EPYC).", "searches for saddles and their ends with a learned potential, and not DFT (250 atoms): 24 s on one shared H100.", "r²SCAN single point in our DFT code, 3 runs (250 atoms): 46 to 151 s each on 16 vCPUs (AMD EPYC 9R45, Intel Xeon).", "r²SCAN relaxation of a reaction's end in our DFT code, 4 runs (250 atoms): 114 to 142 s each on 16 vCPUs (AMD EPYC, AMD EPYC 9755).", "r²SCAN elastic band in our DFT code (250 atoms): 738 s on 16 vCPUs (AMD EPYC).", "HSE06 relaxation in our DFT code (249 atoms): 293 s on 16 vCPUs (AMD EPYC).", "HSE06 single point with a search for lower states in our DFT code (249 atoms): 37 s on one H200.", "HSE06 relaxation of a reaction's end in our DFT code, 2 runs (250 atoms): 322 to 554 s each on 16 vCPUs (AMD EPYC, Intel Xeon Platinum 8488C).", "HSE06 elastic band in our DFT code (250 atoms): 1,657 s on 32 vCPUs (AMD EPYC).", "HSE06 single point with a search for lower states in our DFT code, 3 runs (250 atoms): 568 to 1,135 s each on 32 vCPUs (AMD EPYC, Intel Xeon).", "HISS single point with a search for lower states in our DFT code, 3 runs (250 atoms): 693 to 1,602 s each on 32 vCPUs (AMD EPYC, AMD EPYC 9755).", "HISS single point with a search for lower states in our DFT code (249 atoms): 61 s on one H100.", "r²SCAN displacements of hydrogen in our DFT code, 3 runs (250 atoms): 174 to 489 s each on 16 vCPUs (AMD EPYC, AMD EPYC 9755, Intel Xeon)."]}